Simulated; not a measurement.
{"formula": "TlBr", "space_group": "Pm-3m", "property": "the elastic constants, and the bulk, shear and Young's moduli", "method": {"name": "small strains, starting from the crystal as relaxed in LAK", "program": "VASP 6.6.1", "run_in": "LAK", "as_run": ["VASP strained the relaxed crystal, in LAK."], "in_general": "The cell is strained slightly along each independent direction, its atoms are relaxed, and the elastic constants are read from the stresses, in the ground state's own method and magnetic order. The moduli are Hill's means for a dense polycrystal at 0 K. They say how a perfect crystal gives at first, and nothing of when it yields or breaks. Our DFT code, VASP or ABINIT gives the forces and stresses, and our own scripts fit the constants to them. Outside our DFT code they also relax the atoms, and they correct VASP's stress for its cutoff."}, "notes": ["VASP strained the relaxed crystal, in LAK."], "values": {"bulk_modulus_in_GPa": 24, "shear_modulus_in_GPa": 9, "Young's_modulus_in_GPa": 24}, "structure": {"cell": {"a": 4.089}, "sites": [["Tl", "1a", 0, 0, 0], ["Br", "1b", 0.5, 0.5, 0.5]], "relaxed_in": "LAK", "starting_structure": "a measured one from the Crystallography Open Database"}, "notes_on_the_results": {"notes": ["Elastic constants in GPa (atoms relaxed under strains of about 1%): C₁₁ = 40.6, C₁₂ = 16.2, C₄₄ = 7.3.", "A polycrystal, by Hill's mean: bulk modulus 24.4 GPa, shear modulus 9.0 GPa, Young's modulus 24.0 GPa, Poisson's ratio 0.34."]}, "run_times": {"this_calculation": ["The learned potential PET-OMat, finite-difference Hessian to precondition DFT's relaxation, 2 runs (2 atoms): 1 s each on 4 vCPUs (AMD EPYC).", "VASP, LAK relaxation in a fixed cell for the elastic constants, 2 runs (2 atoms, 256 k-points, 1 step): 24 to 25 s each on 4 vCPUs (AMD EPYC).", "Together these used 3.4 vCPU-minutes."]}}